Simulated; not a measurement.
{"formula": "BaGd2CoO5", "space_group": "Immm", "property": "Bader charges", "method": {"name": "r²SCAN+U (U = 2.3 eV on Co), with Bader's analysis of the density", "program": "our DFT code", "known_error": "In our tests on over 100 crystals, our DFT code's and VASP's mean charges of an element differed by 0.01 e in the median, and by about 0.3 e at most, in perchlorates, where our DFT code's match a calculation with all the electrons."}, "notes": ["A Bader charge is not an oxidation state: in a salt it's usually smaller, and in an alloy it also counts how the atoms share the space.", "Our own script averages the atoms' charges, and gives any maximum of the density on a bond between two like atoms of a non-metal or metalloid to those atoms.", "The remaining notes are on the crystal's structure and ground state.", "In our tests on oxides, the gap in r²SCAN with a U missed measured ones by 0.5 eV on average, and was about as often too wide as too narrow.", "r²SCAN+U can choose the wrong magnetic order, or give one to a crystal that really has none."], "values": {"mean_charges_e": {"Ba": 1.55, "Gd": 2.08, "Co": 1.31, "O": -1.41}, "mean_basin_volumes_Å3": {"Ba": 23.5, "Gd": 14.4, "Co": 8.9, "O": 13.4}}, "structure": {"cell": {"a": 3.779, "b": 5.841, "c": 11.611}, "sites": [["Ba", "2a", 0, 0, 0], ["Gd", "4j", 0.5, 0, 0.2964], ["Co", "2c", 0.5, 0.5, 0], ["O", "2d", 0.5, 0, 0.5], ["O", "8l", 0, 0.242, 0.3512]], "relaxed_in": "r²SCAN+U (U = 2.3 eV on Co)", "starting_structure": "a measured one from the Crystallography Open Database"}, "ground_state": {"method": "r²SCAN+U", "program": "our DFT code", "energy_above_hull_meV_per_atom": 0, "magnetic_order": "antiferromagnetic"}, "run_times": {"this_property": ["Our DFT code, r²SCAN+U single point with Bader charges (18 atoms, 200 k-points, spin-polarised): 29 s on 16 vCPUs (AMD EPYC)."]}}